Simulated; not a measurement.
{"formula": "Mg7In2Al2", "space_group": "C2/m", "property": "orbital make-up of the electronic states", "method": {"name": "r²SCAN, with Löwdin's projections of the states", "program": "our DFT code", "known_error": "In our tests on 61 crystals, our DFT code and VASP agreed within 0.05 eV on a centre and 1 point on a share nine times in ten, but another choice of orbitals often changes a share by 10 to 60% of itself, and typically moves a centre by 0.1 eV, or by 0.3 for an early metal's d and 0.7 for a metal's p."}, "notes": ["Our DFT code projects the states on free atoms' orbitals, made orthogonal by Löwdin's method, and our own script averages over energy, so counts and shares are approximate.", "A shell's centre is the mean energy of the middle 80% of its filled states, over all its element's atoms, and its marks are the means around their 10% and 90% points. Its count includes its share of the bonds, so a formally empty shell has one too.", "Energies are from the Fermi level, and states are counted down to −17 eV. A shell may have gaps between its marks, so its centre is a mean and needn't be a level. Weight in a distant band can pull a mark far out, and the centre too.", "Densities of states are of both spins, and are converged to about 5%, except beside narrow peaks and in dips. Those at the Fermi level are averaged over about 0.1 eV, so beside a steep edge they take in its tail.", "These states are calculated without spin–orbit coupling, which would split In 5p."], "caution": "Some of these results are doubtful; see the notes after them.", "structure": {"cell": {"a": 7.568, "b": 8.335, "c": 7.928, "beta": 103.86}, "sites": [["Mg", "2a", 0, 0, 0], ["Mg", "4i", 0.1419, 0, 0.4061], ["Mg", "8j", 0.2407, 0.3161, 0.2107], ["In", "4i", 0.3922, 0, 0.151], ["Al", "4h", 0, 0.3274, 0.5]], "relaxed_in": "r²SCAN", "starting_structure": "a calculated one from the Alexandria database"}, "values": {"filled_shells": {"In 5s": {"electrons_per_atom": 1.5, "centre_eV": -5.68, "lower_mark_eV": -8.5, "upper_mark_eV": -1.2}, "In 5p": {"electrons_per_atom": 3.1, "centre_eV": -3.17, "lower_mark_eV": -6.2, "upper_mark_eV": -0.8}, "Al 3p": {"electrons_per_atom": 2.9, "centre_eV": -3.04, "lower_mark_eV": -6.6, "upper_mark_eV": -0.6}}, "states_at_the_fermi_level_per_eV_per_atom": 0.37, "mean_states_per_eV_per_atom_in_ranges_from_the_fermi_level": {"−1.5 to 0 eV": 0.36, "−0.3 to 0 eV": 0.36, "0 to 0.3 eV": 0.4, "0 to 1.5 eV": 0.43}, "shares_at_the_fermi_level_percent": {"Al 3p": 21, "In 5p": 15, "In 5s": 6, "the rest": 57}, "states_at_the_fermi_level_per_eV_per_atom_of_its_element": {"In 5s": 0.13, "In 5p": 0.31, "Al 3p": 0.44}}, "ground_state": {"method": "r²SCAN", "program": "our DFT code", "energy_above_hull_meV_per_atom": 102, "magnetic_order": "none"}, "notes_on_the_results": {"notes": ["Within 1.5 eV of the Fermi level the density of states, per eV and atom and averaged over about 0.1 eV, is highest (0.47) at +0.55 eV. Within 1.5 eV of the Fermi level it is lowest (0.29) at the lower end of that range.", "The rest of the states lies in shells that aren't named, such as most elements' outer s, or in no orbital, as between the atoms. At the Fermi level it is so large that the named shells are a poor description. Most metals' empty p shells aren't projected on, so their neighbours' counts and shares take in part of that weight."]}, "run_times": {"this_property": ["Our DFT code, r²SCAN single point with density of states (11 atoms, 245 k-points, 1,296-point k-mesh for the density of states): 33 s on 16 vCPUs (AMD EPYC)."]}}